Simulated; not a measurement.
{"formula": "MgInMoO4", "space_group": "Imma", "property": "core-level binding energy in X-ray photoemission", "of": {"line": "In 3d5/2"}, "method": {"name": "HSE06 without the valence electrons' spin–orbit coupling, with a core electron taken out of one atom in a supercell of 84 atoms, and the valence electrons relaxed (ΔSCF)", "program": "dft", "known_error": "In our tests without moments, this calculation in HSE06 put 15 measured lines of elements past Ti too low by 0.4 to 2.8 eV, so only differences between one element's crystals should be set against measurements."}, "notes": ["The spins were started in the crystal's antiferromagnetic order, but without its U.", "Counted from the valence band's top, an energy tells as much of that top as of the atom's charge, and a spectrum that is counted from the Fermi level would lie higher.", "The energies are the calculation's own, with no measured line to set their scale. In the supercell, the DFT code's search for a lower state of the electrons was off. Satellites, vibrations and surfaces are left out.", "The remaining notes are on the crystal's structure and ground state.", "The gap in r²SCAN+U may be too narrow, but a U on Mo or W can also open a gap in a crystal that is really a metal.", "r²SCAN+U can choose the wrong magnetic order, or give one to a crystal that really has none."], "caution": "The crystal's structure or ground state is in some doubt; see the notes after the results.", "values": {"binding_energy_from_the_valence_band_top_eV": 441.39, "counted_from": "the valence band's top"}, "structure": {"cell": {"a": 6.344, "b": 6.128, "c": 8.976}, "sites": [["Mg", "4e", 0, 0.25, 0.6245], ["In", "4c", 0.25, 0.25, 0.25], ["Mo", "4a", 0, 0, 0], ["O", "8h", 0, 0.0089, 0.2393], ["O", "8i", 0.2397, 0.25, 0.0063]], "relaxed_in": "r²SCAN+U (U = 2.7 eV on Mo)", "starting_structure": "a calculated one from the Alexandria database"}, "ground_state": {"method": "r²SCAN+U", "program": "dft", "energy_above_hull_meV_per_atom": 28, "magnetic_order": "antiferromagnetic"}, "notes_on_the_results": {"notes": ["The same calculation in plain r²SCAN gives 444.48 eV. Part of that difference is the core's own, and alike in all of the element's crystals.", "The hole leaves the supercell charged. The DFT code adds 0.48 eV for its periodic images, with the electrons' permittivity of 4.2 to 4.5 that it gives in PBEsol+U.", "The remaining notes are on the crystal's structure and ground state.", "A U works against bonds between atoms of Mo or W, and favours moments in their place. In this crystal, atoms of Mo or W have moments, and their polyhedra share edges or faces. Not all such neighbours really bond. But if these do, their moments, their couplings and the gap may be false, and a form with shorter bonds may be more stable. An oxide may also seem much more stable than it is: of 36 with such moments, the U lowered the energy above the hull in 28, and by over 100 meV per atom in 11."]}, "run_times": {"this_property": ["HSE06 single point (28 atoms, 15 k-points, spin-polarised): 44 s on 16 vCPUs (Intel Xeon).", "PBEsol+U DFPT permittivity and Born charges with their ground state (28 atoms, 64 k-points, further k-points of its own for the field's response, spin-polarised): 95 s on 16 vCPUs (Intel Xeon).", "pydefect, image-charge correction: 2 s on 4 vCPUs (AMD EPYC).", "HSE06 ΔSCF core-level binding energy from a ground state and a core-hole run (84 atoms, 5 k-points, spin-polarised): 26 min on 32 vCPUs (Intel Xeon).", "r²SCAN+U single point (28 atoms, 15 k-points, spin-polarised): 22 s on 4 vCPUs (Intel Xeon).", "r²SCAN single point (28 atoms, 15 k-points, spin-polarised): 20 s on 4 vCPUs (Intel Xeon).", "r²SCAN ΔSCF core-level binding energy from a ground state and a core-hole run (84 atoms, 5 k-points, spin-polarised): 1.9 min on 16 vCPUs (Intel Xeon).", "Together these used 15 vCPU-hours."]}}